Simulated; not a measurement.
{"formula": "CaV2O4", "space_group": "P2_1/m", "property": "relaxed structure and formation energy", "method": {"name": "r²SCAN+U (U = 1 eV on V)", "program": "dft", "known_error": "On oxides and halides with a U in our tests, it missed measured formation enthalpies by 0.03 eV per atom and volumes by 1% on average. Its competing phases and elements may have used any of our builds. Put on one zero, their energies agreed within 0.13 meV per atom in nine of ten, but about one magnetic run in fifty ended in another state."}, "notes": ["A learned potential took the relaxation's first steps, and DFT finished it. No distortion of lower symmetry was looked for, except any that an order of spins or orbitals brings, so the crystal may be unstable against one.", "The hull is built from a list of measured and predicted phases of these elements, in the same method. Most of those were relaxed by a learned potential and then loosely by DFT, which in a few left the potential's cell as it was.", "The energies of the metals with a U, and of O₂, F₂ and Cl₂, each have a shift that is fitted to measured formation enthalpies.", "A label such as Ca1 counts that element's sites, in the structure's order.", "The formation energy is relative to fcc Ca, V's fitted energy and O₂'s fitted energy.", "Its gap is called direct or indirect in the zone of the magnetic cell, which is twice as large as the crystal's primitive cell and folds its bands.", "In our tests on oxides, the gap in r²SCAN with a U missed measured ones by 0.5 eV on average, and was about as often too wide as too narrow.", "r²SCAN+U can choose the wrong magnetic order, or give one to a crystal that really has none."], "caution": "Some of these results are doubtful; see the notes after them.", "values": {"formation_energy_eV_per_atom": -2.787, "energy_above_hull_meV_per_atom": 23, "band_gap_eV": 1.29, "gap_is_direct": false, "least_direct_gap_eV": 1.38, "density_g_per_cm3": 4.08, "volume_Å3_per_atom": 11.97, "magnetic_order": "antiferromagnetic", "kind_of_order_is_decided_in_this_method": true, "net_moment_μB_per_formula_unit": 0.0, "dimensions_of_bonding": 3, "is_polar": false, "nearest_neighbours_Å": {"V–O": 1.97, "Ca–O": 2.32}, "neighbours": {"Ca1 and Ca2": "6 O at 2.32 to 2.39 Å [CaO₆ trigonal prism]", "V1, V2 and V3": "6 O at 1.97 to 2.13 Å [VO₆ octahedron, angles 83 to 97°]", "O1 and O2": "3 V at 1.97 to 2.02 Å and 1 Ca at 2.32 to 2.33 Å", "O3 and O4": "3 V at 1.99 to 2.13 Å and 2 Ca at 2.38 to 2.39 Å"}, "shortest_distances_of_other_pairs_Å": {"V–V": 2.89, "Ca–V": 2.9, "Ca–Ca": 3.51}, "lowest_mixture_of_other_formulas": [{"formula": "V2O3", "space_group": "C2/c", "share_of_atoms": 0.714, "formation_energy_eV_per_atom": -2.517, "structure_is_from": "the Materials Project"}, {"formula": "CaO", "space_group": "Fm-3m", "share_of_atoms": 0.286, "formation_energy_eV_per_atom": -3.293, "structure_is_from": "the Materials Project"}], "energy_above_that_mixture_meV_per_atom": -49}, "measured": ["Measured on CaV2O4 (Pnma): optical gap 0.07 eV (onset of optical conductivity, optical conductivity from reflectivity).", "Measured on CaV2O4 (calcium ferrite type, Pnma): optical gap 0.07 eV (polycrystal, onset of interband conductivity, optical conductivity).", "Measured on CaV2O4 (calcium ferrite type, Pnma): optical gap 0.07 eV (polycrystal, optical conductivity).", "Measured on CaV2O4 (Pnma): volume 10.54 Å³/atom (diffraction)."], "structure": {"cell": {"a": 5.117, "b": 11.111, "c": 5.898, "beta": 90.62}, "sites": [["Ca", "2e", 0.1586, 0.25, 0.2589], ["Ca", "2e", 0.5309, 0.25, 0.762], ["V", "2a", 0, 0, 0], ["V", "2c", 0, 0, 0.5], ["V", "4f", 0.4886, 0.5103, 0.7502], ["O", "4f", 0.1557, 0.5995, 0.749], ["O", "4f", 0.18, 0.588, 0.2505], ["O", "4f", 0.3372, 0.104, 0.5133], ["O", "4f", 0.3372, 0.1048, 0.0053]], "relaxed_in": "r²SCAN+U (U = 1 eV on V)", "before_relaxation": {"source": "a calculated one from the Materials Project", "space_group": "P2_1", "cell": {"a": 5.12, "b": 11.152, "c": 5.848, "beta": 91.09}, "sites": [["Ca", "2a", 0.0307, 0, 0.2618], ["Ca", "2a", 0.3456, 0.5003, 0.2432], ["V", "2a", 0.0096, 0.7602, 0.7485], ["V", "2a", 0.0108, 0.2399, 0.7517], ["V", "2a", 0.4901, 0.7496, 0.5042], ["V", "2a", 0.4936, 0.2505, 0.9978], ["O", "2a", 0.1624, 0.6438, 0.4968], ["O", "2a", 0.1643, 0.3554, 0.9893], ["O", "2a", 0.1668, 0.6475, 0.9878], ["O", "2a", 0.1691, 0.353, 0.4962], ["O", "2a", 0.319, 0.8385, 0.2499], ["O", "2a", 0.3205, 0.1605, 0.2469], ["O", "2a", 0.3395, 0.8508, 0.7543], ["O", "2a", 0.3423, 0.1512, 0.7447]]}}, "notes_on_the_results": {"notes": ["The crystal's relaxation began in space group P2_1 with 28 atoms in the primitive cell, and ended within 0.03 Å of the higher symmetry of space group P2_1/m.", "Through its 6 O, Ca1 shares edges with 2 Ca and 6 V, and corners with 6 V. Through its 6 O, Ca2 shares faces with 2 V, edges with 2 Ca, and corners with 12 V. Through their 6 O, V1 and V2 each share edges with 2 Ca and 6 V, and corners with 4 Ca. Through its 6 O, V3 shares a face with 1 Ca, edges with 1 Ca and 6 V, and corners with 5 Ca.", "The crystal lies 23 meV per atom above another structure of this formula, one from the Materials Project in space group P2_1/c. That structure has a formation energy of −2.810 eV per atom and 10.6 Å³ per atom, and is listed with 28 atoms in its primitive cell. On its own mesh of k-points, that structure's gap is 1.4 eV in r²SCAN+U (a full calculation may find another magnetic order, and a gap that differs by about 1 eV).", "Occupations of the d shells' natural orbitals, out of 1 for each spin, with U = 1 eV on V: V3, majority 0.98, 0.96, 0.29, 0.23, 0.17 and minority 0.24, 0.20, 0.11, 0.09 × 2; V1, majority 0.97, 0.96, 0.28, 0.23, 0.15 and minority 0.24, 0.21, 0.11, 0.10, 0.08; V2, majority 0.98, 0.92, 0.28, 0.24, 0.16 and minority 0.24, 0.21, 0.12, 0.09, 0.08.", "The electrons with a U may settle in several states, and this is the lowest that a search found in this cell."]}, "run_times": {"relaxation_and_ground_state": ["The learned potential PET-OMat, first guess at the structure, which DFT may not use (28 atoms): 9 s on 4 vCPUs (Intel Xeon).", "r²SCAN+U single point, 2 runs (28 atoms, 24 k-points, spin-polarised): 67 to 89 s each on 4 vCPUs (AMD EPYC).", "r²SCAN+U single point, 62 runs: from 7 s (28 atoms, 60 k-points, light settings) to 67 s (28 atoms, 60 k-points, spin-polarised, light settings) on 16 vCPUs, summing to 38 min.", "r²SCAN+U search for the lowest filling of the orbitals, 2 runs (spin-polarised, light settings): 56 s (56 atoms, 4 k-points) and 7.2 min (28 atoms, 8 k-points) on 4 vCPUs (AMD EPYC).", "r²SCAN+U relaxation, 5 runs (spin-polarised): from 46 s (28 atoms, 24 k-points, 7 steps) to 2.4 min (56 atoms, 16 k-points, 8 steps) on 16 vCPUs, summing to 7.9 min.", "r²SCAN+U single point with band energies, 3 runs (56 atoms, 60 k-points, spin-polarised): from 64 s (bands at 17 k-points) to 1.8 min (bands at 64 k-points) on 16 vCPUs (AMD EPYC), summing to 4.0 min.", "Together these used 14 vCPU-hours."]}}